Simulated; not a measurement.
{"formula": "Co2SbTe3", "space_group": "Pm", "property": "magnetic ground state among collinear orders", "method": {"name": "r²SCAN", "program": "dft", "known_error": "On metals of V to Ni other than oxides and halides in our tests, it told rightly whether a magnet has a net moment or is an antiferromagnet in 82 of 96, made strong magnets' net moments 14% too large on average, and gave moments to 13 of 22 that have no magnetic order. Its competing phases and elements may have used any of our builds. Put on one zero, their energies agreed within 0.13 meV per atom in nine of ten, but about one magnetic run in fifty ended in another state."}, "notes": ["The moments are spins alone, and a site's is that within a sphere whose radius is about 0.4 of its atom's shortest bond.", "A label such as Co1 counts that element's sites, in the structure's order.", "The values with spin–orbit coupling rest on a further run, with no atom moved and the spins started along c. All the others leave it out.", "The polarisation is averaged over about 0.1 eV.", "Moments that are too large can reverse the polarisation's sign, as they do in iron.", "In our tests r²SCAN made most magnetic metals' net moments too large, a few by over half. A weak moment can be several times too large, and even a large one may not be real."], "caution": "Some of these results are doubtful; see the notes after them.", "structure": {"cell": {"a": 5.285, "b": 3.911, "c": 6.265, "beta": 90.42}, "sites": [["Co", "1a", 0, 0, 0], ["Co", "1b", 0.499, 0.5, 0.5009], ["Sb", "1a", 0.7722, 0, 0.3634], ["Te", "1a", 0.2174, 0, 0.632], ["Te", "1b", 0.2775, 0.5, 0.1408], ["Te", "1b", 0.7214, 0.5, 0.8605]], "relaxed_in": "r²SCAN", "starting_structure": "a calculated one from the Open Quantum Materials Database"}, "values": {"magnetic_order": "ferromagnetic", "kind_of_order_is_decided_in_this_method": true, "net_moment_μB_per_formula_unit": 1.01, "magnetisation_T": 0.091, "site_moments_μB": {"Co1": 0.9, "Co2": 0.5, "Sb": -0.06, "Te1": -0.04, "Te3": -0.03}, "spin_polarisation_at_fermi_level_percent": 91, "with_spin_orbit": {"sizes_of_spin_moments_μB": {"Co": {"from": 0.47, "to": 0.92}}, "net_spin_moment_μB_per_formula_unit": 1.01}, "without_it_on_the_same_k_points": {"sizes_of_spin_moments_μB": {"Co": {"from": 0.47, "to": 0.92}}, "net_spin_moment_μB_per_formula_unit": 1.0}, "list_of_orders": [{"order": "parallel spins", "energy_meV_per_magnetic_atom": 0}, {"order": "spins opposed in none of the Co1–Co1 pairs at 3.91 Å, all of the Co1–Co2 pairs at 4.53 Å and all of the Co1–Co1 pairs at 5.28 Å", "energy_meV_per_magnetic_atom": 26}, {"order": "spins opposed in none of the Co1–Co1 pairs at 3.91 Å, half of the Co1–Co2 pairs at 4.53 Å and none of the Co1–Co1 pairs at 5.28 Å", "energy_meV_per_magnetic_atom": 28}, {"order": "spins opposed in all of the Co1–Co1 pairs at 3.91 Å and all at 5.28 Å (0.9 μB on only half of the Co)", "energy_meV_per_magnetic_atom": 47}]}, "ground_state": {"method": "r²SCAN", "program": "dft", "energy_above_hull_meV_per_atom": 8}, "notes_on_the_results": {"notes": ["By their coarse meshes of k-points, the list's energies can be several meV off.", "This is the lowest state found from 18 collinear starts. The list's distances and energies, per Co, are from rougher runs with fewer k-points, on the structure relaxed from parallel spins. With the two compared states relaxed and with the full k-points, the best other state lies 27 meV per Co higher. The list leaves out further states, from +30 up.", "It isn't a half-metal: the minority spin has a gap of 0.27 eV, but the Fermi level lies 0.09 eV below it."]}}